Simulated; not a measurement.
{"formula": "CsK2InAs2", "space_group": "Ibam", "property": "electric field gradients and quadrupole couplings", "method": {"name": "r²SCAN+rVV10", "program": "dft", "known_error": "In our tests on 74 crystals, 83 quadrupole couplings of various elements lay typically 10% from the measured ones, and within 25% four times in five, though small ones can be far off."}, "notes": ["The gradients are for atoms at rest. Vzz is the tensor's principal value of largest size. A coupling is the size of eQVzz/h, for the isotope's tabulated quadrupole moment Q (Stone, IAEA, INDC(NDS)-0833, 2021).", "Spin–orbit coupling is left out, which can move the gradients at and beside In. In our tests it moved some heavy elements' by next to nothing, and Bi's in Bi₂Se₃ by over half."], "caution": "Some of these results are doubtful; see the notes after them.", "values": {"sites": {"Cs": {"Vzz_1e21_V_per_m2": -16.2, "asymmetry": 0.17, "isotope": "133Cs", "quadrupole_coupling_size_MHz": 1.35, "highest_NQR_line_MHz": 0.287}, "K": {"Vzz_1e21_V_per_m2": -3.22, "asymmetry": 0.38, "isotope": "39K", "quadrupole_coupling_size_MHz": 4.7, "highest_NQR_line_MHz": 2.41}, "In": {"Vzz_1e21_V_per_m2": 1.11, "asymmetry": 0.91, "isotope": "115In", "quadrupole_coupling_size_MHz": 20.7, "highest_NQR_line_MHz": 3.2}, "As": {"Vzz_1e21_V_per_m2": -14.9, "asymmetry": 0.35, "Vzz_axis": "at 85° to its shortest bond (to In)", "isotope": "75As", "quadrupole_coupling_size_MHz": 112, "highest_NQR_line_MHz": 57.2}}}, "structure": {"cell": {"a": 8.684, "b": 13.983, "c": 7.124}, "sites": [["Cs", "4a", 0, 0, 0.25], ["K", "8j", 0.1797, 0.3172, 0], ["In", "4b", 0.5, 0, 0.25], ["As", "8j", 0.1752, 0.5997, 0]], "relaxed_in": "r²SCAN+rVV10", "starting_structure": "a calculated one from the Open Quantum Materials Database"}, "ground_state": {"method": "r²SCAN+rVV10", "program": "dft", "energy_above_hull_meV_per_atom": 51, "magnetic_order": "none"}, "notes_on_the_results": {"notes": ["By Löwdin's projections, As's p orbital along the axis of Vzz holds 1.56 electrons, and the two across it 1.29 each on average. These counts move charge from anions to cations, so they compare only between sites with like neighbours, and to about 0.03 electron. In our tests such counts followed large changes of a gradient, but not always those of about 10%.", "Where the asymmetry is near 1, Vzz's sign and axis say little.", "The remaining notes are on the crystal's structure and ground state.", "At its size, the gap in r²SCAN+rVV10 is typically 20 to 40% too narrow, by our tests, and can be under half the real one."]}, "run_times": {"this_property": ["r²SCAN+rVV10 single point with electric field gradients (12 atoms, 120 k-points): 56 s on 4 vCPUs (Intel Xeon).", "r²SCAN+rVV10 single point (12 atoms, 120 k-points): 59 s on 4 vCPUs (Intel Xeon).", "Together these used 7.7 vCPU-minutes."]}}